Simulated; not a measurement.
{"formula": "Ta2O5", "space_group": "C2/c", "property": "point defect", "of": {"defect": "As on Ta's site"}, "method": {"name": "r²SCAN supercell at one k-point, searched from several starting structures in PBEsol, relaxed in VASP, given its energies by single points in our DFT code, corrected for its size, and set against HSE06's band edges, with VASP's changes of energy in a larger supercell of 168 atoms", "program": "VASP 6.6.1 for the supercells' structures, with our DFT code for their energies, our DFT code for the band edges and the permittivity, and pydefect 0.10.1 for the correction", "known_error": "This sort of defect wasn't checked systematically, but donors' levels deeper than 0.1 eV were 0.4 eV from measured ones on average, and anion vacancies' 0.6 eV, and localised holes were up to 0.8 eV too deep; formation energies were 0.5 eV off for Schottky and Frenkel pairs, nearly all in halides, and a like calculation of neutral oxygen vacancies was 0.8 eV off; those tests had no larger supercell. All those tests but the oxygen vacancies' had VASP's energies for the supercells, and not our DFT code's. The cells weren't relaxed again in our DFT code, which would usually change the energies only slightly. A capture's relaxation and emission peak are more sensitive to that."}, "notes": ["Charges from +2 to −2 were calculated, in a supercell of 70 atoms whose images lie 9.7 Å apart. There, at one mean-value k-point, away from Γ, VASP relaxed 46 defect structures with PBEsol, and then, with r²SCAN, the best at each charge that the defect held. A relaxation stops, often at its first step in the second functional, once it is predicted to gain under 4 meV more in the first or 8 meV in the second, and that gain is counted. One that runs out of steps may have up to 50 meV left. The size correction (after Kumagai and Oba) uses a static permittivity of 20 to 47 by axis.", "The remaining notes are on the crystal's structure and ground state.", "In a wide-gap oxide of Ti, V, Nb, Ta, Mo or W, the gap in r²SCAN is typically 0 to 15% below the measured edge of absorption, by our tests."], "caution": "Some of these results are doubtful; see the notes after them.", "structure": {"cell": {"a": 12.82, "b": 4.867, "c": 5.534, "beta": 103.83}, "sites": [["Ta", "8f", 0.1403, 0.2463, 0.2653], ["O", "4e", 0, 0.1032, 0.25], ["O", "8f", 0.1103, 0.4452, 0.975], ["O", "8f", 0.2049, 0.0707, 0.6276]], "relaxed_in": "r²SCAN", "starting_structure": "a calculated one from the Open Quantum Materials Database"}, "values": {"host_band_gap_eV": 4.69, "stable_charges": [2, 1, 0, -2], "transition_levels": [{"charges": "+2/+1", "above_valence_band_eV": null, "below_conduction_band_eV": null}, {"charges": "+1/0", "above_valence_band_eV": 0.86, "below_conduction_band_eV": 3.83, "kind": "hole localised at the defect"}, {"charges": "0/-2", "above_valence_band_eV": 3.0, "below_conduction_band_eV": 1.69}], "formation_energy_with_fermi_level_at_valence_band_top_eV": {"+2": 0.58, "+1": 0.97, "0": 1.83, "-1": 5.27, "-2": 7.84}, "formation_energy_with_fermi_level_in_mid_gap_eV": 1.83, "growth_for_these_energies": {"favours_the_defect": "most", "chemical_potentials_from_elements_at_0_K_eV": {"As": -2.59, "Ta": -8.07}, "in_equilibrium_with": ["solid Ta₉O₂₁(AsO₄) (structure by analogy)"]}, "unpaired_electrons": {"+2": 0, "+1": 1, "0": 0, "-2": 0}, "capture_of_a_carrier": {"charge_before": -2, "captures": "hole", "zero_phonon_line_eV": 2.56, "relaxation_energy_eV": 0.86, "mean_phonon_energy_meV": 78, "huang_rhys_factor": 11.1, "classical_barrier_to_nonradiative_capture_eV": 0.83, "emission_peak_if_radiative_eV": 1.7, "emission_width_at_300_K_eV": 0.64}}, "ground_state": {"method": "r²SCAN", "program": "our DFT code", "energy_above_hull_meV_per_atom": 0, "magnetic_order": "none"}, "notes_on_the_results": {"notes": ["Aligned by the mean electrostatic potential, HSE06's valence-band top lies 0.72 eV below r²SCAN's, and its conduction-band bottom 0.33 eV above r²SCAN's, whose gap is 3.64 eV with the supercell's settings. These values leave out spin–orbit coupling, which narrows the ground state's gap by 0.04 eV. Unless it is said below, a deep level stays put while those edges move, so its depth changes by that edge's shift.", "The formation energies and levels are from single points in our DFT code with r²SCAN, at the same k-point, on the structures that VASP relaxed: the perfect cell's and the defect's at charges of +2, +1, 0, −1 and −2, and also as the trapped hole distorts it. The elements' energies are our DFT code's too, as the chemical potentials are. The structures, the spins, the orbitals that decide which states count, the changes in the larger supercell and the relaxation that follows a capture are VASP's. So are r²SCAN's own gap and band edges above, and the energy by which the perfect crystal traps a carrier, which therefore compares only roughly with the energies here.", "With r²SCAN, VASP also relaxed the states that are stable or nearly so in a larger supercell, of 168 atoms whose images lie 12.8 Å apart, and corrected them likewise. That changed their energies by +0.17 eV at +2, −0.05 eV at +1, −0.02 eV at +1 with the hole trapped, 0.00 eV at 0, +0.03 eV at −1 and +0.08 eV at −2. The results include those changes, while the structures, the relaxation that follows a capture and any other state's energy are the first cell's. Counting from the valence-band top, the first cell alone gave (+2/+1) unsettled at 0.58 eV; (+1/0) at 0.84 eV; (0/−2) at 2.97 eV.", "The level (+2/+1) isn't settled, since if the localised hole comes out too deep, it comes out too near the valence band. The crossing (+2/0) doesn't depend on that, and lies 0.63 eV above the valence-band top. At the level (+1/0) the hole is localised on a single O (one with 1 As and 2 Ta neighbours). Its energy is taken from the orbital that it empties, in the distorted cell with that orbital filled, since r²SCAN would spread it out, and moves with the valence-band top from r²SCAN to HSE06. The level (0/−2) takes more than one electron at once (negative U), and there the charge −1 lies 0.44 eV higher.", "At a charge of 0, it has 6 O at 1.77 to 1.94 Å, where Ta had 6 O at 1.84 to 2.15 Å. At a charge of +2, it has 6 O at 1.73 to 2.11 Å, where Ta had 6 O at 1.84 to 2.15 Å, and one O atom has moved 0.7 Å off its site, and two O have formed a bond of 1.54 Å. At a charge of −2, it has 3 O at 1.77 to 1.89 Å, where Ta had 6 O at 1.84 to 2.15 Å (of which 3 O are now 2.44 to 2.54 Å away). At a charge of +1 the defect has the localised hole. 75% of its orbital is on one O. The O's bond to As, of 1.87 Å, lengthens by 0.07 Å, and its 2 bonds to Ta, of 2.19 Å, lengthen by between 0.15 and 0.20 Å.", "At a charge of −2 the defect can capture a hole from the valence-band top, which frees 2.56 eV. The atoms then move, by 2.7 amu^½ Å in mass-weighted distance, and give 0.86 eV to phonons, so the emission peaks at 1.70 eV. Of that relaxation, 0.27 eV is the correction for the cell's size, mostly for the ions' polarisation beyond it. The motion and its forces are only those within the cell. By the forces that set off that motion, the phonons' mean energy is 78 meV, and so the Huang–Rhys factor is 11. That makes the band 0.61 eV wide at half its height in the cold, and 0.64 eV at 300 K. The two states' parabolas cross 0.83 eV up, which is the classical barrier to capture without light. Any error in HSE06's gap passes into these energies. This capture is at the level (−1/−2), 2.56 eV above the valence-band top and 2.13 eV below the conduction-band bottom. That isn't among the levels above, since the state at a charge of −1 misses being stable by 0.44 eV where it comes nearest. In that state, with one unpaired electron and 31% of the atoms' spin on one As, it has 6 O at 1.76 to 2.29 Å, where Ta had 6 O at 1.84 to 2.15 Å. Stiff modes rule the phonons' mean energy, so the Huang–Rhys factor is a lower bound. The hole is taken from its band's edge, though by this method it first traps itself in this crystal, by 0.51 eV, which would lower the zero-phonon line by as much. In our tests in GaN, this method's emission peaks were 0.15 to 0.9 eV too low.", "By this method a hole also traps itself in the perfect crystal, by 0.51 eV, so no more than the rest of its depth binds it to the defect.", "These numbers aren't settled, and are only for information. Counted from the valence-band top, the runs put the level (+2/+1) at 0.39 eV.", "O₂ is taken as no richer than at 1000 K and 1 bar, and all else is at 0 K. With the Fermi level less than 0.77 eV below the conduction-band bottom its energy is below zero, so it would form until it had pushed the Fermi level back.", "The charge +1 is stable by only 0.23 eV, which is within this method's error, so it may not be stable at all. An electron that might trap itself beside it wasn't sought. This As has no valence electron left to give once the defect's charge is 0, so at +2 the further holes are on the host's atoms. Only the nearest neighbours are listed, so longer bonds may be left out. In such a compound of Ta, HSE06's gap may be too wide as well as too narrow, and the levels' depths err with it. The edges' error also passes into the formation energies of charged states, and of those with a shallow or localised carrier.", "The functionals r²SCAN, HSE06 and DD-RSH-CAM agree that this defect can turn positive (a donor level) or negative (an acceptor level), and that it is stable at a charge of +2, +1, 0 and −2. A level counts here however deep it is, and needn't dope the crystal. Of the levels that can be compared, (+1/0) differs most: r²SCAN, HSE06 and DD-RSH-CAM put it 18%, 18% and 33% of the way up their gaps, and differ by 15% of the gap. Levels that aren't settled in r²SCAN are left out of this comparison, and the functionals may differ more on those. These results aren't independent: each hybrid starts from r²SCAN's structures and spins and tries no other charge, and r²SCAN takes HSE06's band edges. The programs differ too, since r²SCAN's energies are our DFT code's and a hybrid's are VASP's, which can account for part of any disagreement. In r²SCAN, the two programs put this defect's levels up to 0.07 eV apart, or 1.5% of the gap."]}, "run_times": {"this_property": ["Our DFT code, r²SCAN single point, 8 runs: from 4 s (14 atoms, 60 k-points) to 41 s (70 atoms, 1 k-point, spin-polarised, charged cell) on 4 vCPUs, summing to 3.1 min.", "Our DFT code, HSE06 single point with band energies (14 atoms, 36 k-points, bands at 7 k-points): 61 s on 16 vCPUs (AMD EPYC).", "Our DFT code, r²SCAN single point with band energies, 2 runs (14 atoms, 120 k-points): 8 s (bands at 4 k-points) and 30 s (bands at 15 k-points) on 4 vCPUs.", "Our DFT code, r²SCAN DFPT Γ-point phonons, permittivity and Born charges with their ground state (14 atoms, 60 k-points, further k-points of its own for the field's response): 23 s on 16 vCPUs (AMD EPYC).", "pydefect, finite-size charge corrections, 62 runs: 1 to 4 s each on 4 vCPUs (AMD EPYC), summing to 1.8 min.", "Its runs, timed or not, include those on the perfect crystal, and any on an element, but not those behind its hull of competing phases."]}}